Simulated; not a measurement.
{"formula": "FePTe", "space_group": "P2_1/c", "property": "orbital make-up of the electronic states", "method": {"name": "r²SCAN, with Löwdin's projections of the states", "program": "our DFT code", "known_error": "In our tests on 61 crystals, our DFT code and VASP agreed within 0.05 eV on a centre and 1 point on a share nine times in ten, but another choice of orbitals often changes a share by 10 to 60% of itself, and typically moves a centre by 0.1 eV, or by 0.3 for an early metal's d and 0.7 for a metal's p."}, "notes": ["Our DFT code projects the states on free atoms' orbitals, made orthogonal by Löwdin's method, and our own script averages over energy, so counts and shares are approximate.", "A shell's centre is the mean energy of the middle 80% of its filled states, over all its element's atoms, and its marks are the means around their 10% and 90% points. Its count includes its share of the bonds, so a formally empty shell has one too.", "Energies are from the valence-band top, and states are counted down to −12 eV, or −17 for P 3p, Te 5s and Te 5p. A shell may have gaps between its marks, so its centre is a mean and needn't be a level. Weight in a distant band can pull a mark far out, and the centre too.", "The shares of the highest filled and the lowest empty state are means over any states that are degenerate with them. Those within 0.3 eV can differ, since a flatter band nearby can outweigh that state.", "The rest of the states lies in shells that aren't named, such as most elements' outer s, or in no orbital, as between the atoms. Most metals' empty p shells aren't projected on, so their neighbours' counts and shares take in part of that weight.", "These states are calculated without spin–orbit coupling, which would split Te 5p."], "caution": "The crystal's structure or ground state is in some doubt; see the notes after the results.", "structure": {"cell": {"a": 6.048, "b": 5.938, "c": 6.032, "beta": 113.32}, "sites": [["Fe", "4e", 0.2044, 0.0172, 0.2041], ["P", "4e", 0.139, 0.1459, 0.8376], ["Te", "4e", 0.3437, 0.6246, 0.1398]], "relaxed_in": "r²SCAN", "starting_structure": "a calculated one from the Alexandria database"}, "values": {"filled_shells": {"Fe 3d": {"electrons_per_atom": 7.1, "centre_eV": -1.44, "lower_mark_eV": -3.8, "upper_mark_eV": -0.3}, "P 3p": {"electrons_per_atom": 3.5, "centre_eV": -3.57, "lower_mark_eV": -7.1, "upper_mark_eV": -1.3}, "Te 5s": {"electrons_per_atom": 1.8, "centre_eV": -11.63, "lower_mark_eV": -13.7, "upper_mark_eV": -6.8}, "Te 5p": {"electrons_per_atom": 4.0, "centre_eV": -3.64, "lower_mark_eV": -7.6, "upper_mark_eV": -0.9}}, "shares_within_0.3_eV_of_the_valence_band_top_percent": {"Fe 3d": 80, "Te 5p": 11, "P 3p": 5, "the rest": 4}, "shares_within_0.3_eV_of_the_conduction_band_bottom_percent": {"Fe 3d": 68, "P 3p": 12, "Te 5p": 10, "Te 5s": 4, "the rest": 6}, "shares_of_the_highest_filled_state_percent": {"Fe 3d": 64, "Te 5p": 25, "P 3p": 7, "the rest": 4}, "shares_of_the_lowest_empty_state_percent": {"Fe 3d": 74, "Te 5p": 6, "Te 5s": 5, "P 3p": 3, "the rest": 12}}, "ground_state": {"method": "r²SCAN", "program": "our DFT code", "energy_above_hull_meV_per_atom": 74, "magnetic_order": "none"}, "notes_on_the_results": {"notes": ["The remaining notes are on the crystal's structure and ground state.", "Without spin–orbit coupling, a narrow gap in r²SCAN of a compound of Sb, Te, Hg or Tl can be too wide as well as too narrow."]}, "run_times": {"this_property": ["Our DFT code, r²SCAN single point with density of states (12 atoms, 5×5×5 k-mesh, 10×10×10 k-mesh for the density of states): 32 s on 16 vCPUs (AMD EPYC)."]}}